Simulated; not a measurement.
{"formula": "Bi2MnFeO6", "space_group": "P1", "property": "electric field gradients and quadrupole couplings", "method": {"name": "r²SCAN+U (U = 1.7 eV on Mn and 2.5 eV on Fe)", "program": "dft", "known_error": "In our tests on 74 crystals, none a known magnet or with a U, 83 quadrupole couplings lay typically 10% from the measured ones, but small ones can be far off, and in four salts with nearly degenerate d orbitals Fe's Mössbauer splittings were mostly 1.6 to 3 times too large."}, "notes": ["The gradients are for atoms at rest. Vzz is the tensor's principal value of largest size. A coupling is the size of eQVzz/h, for the isotope's tabulated quadrupole moment Q (Stone, IAEA, INDC(NDS)-0833, 2021, and for Bi arXiv:2503.19488). A site's number counts its element's sites in the structure's order. The gradients are calculated with harder PAW data than usual, which can change the gradients at elements other than Bi by about a tenth.", "Spin–orbit coupling is left out, which can move the gradients at and beside Bi. In our tests it moved some heavy elements' by next to nothing, and Bi's in Bi₂Se₃ by over half.", "The gradients are those of the magnetic state, whose order, uneven filling of the orbitals or slight distortion can give a site a gradient or an asymmetry that the structure's symmetry forbids. Where it makes a site's atoms differ, the largest is given. An NQR line leaves out the hyperfine field of that order, which would split it.", "The remaining notes are on the crystal's structure and ground state.", "In our tests on oxides, the gap in r²SCAN with a U missed measured ones by 0.5 eV on average, and was about as often too wide as too narrow.", "r²SCAN+U can choose the wrong magnetic order, or give one to a crystal that really has none.", "With a U, an order of the d orbitals can distort a crystal far more than it really does."], "caution": "Some of these results are doubtful; see the notes after them.", "values": {"sites": {"Bi1": {"Vzz_1e21_V_per_m2": -32.5, "asymmetry": 0.17, "Vzz_axis": "at 29° to its shortest bond (to O)", "isotope": "209Bi", "quadrupole_coupling_size_MHz": 332, "highest_NQR_line_MHz": 55.2}, "Bi2": {"Vzz_1e21_V_per_m2": -35.2, "asymmetry": 0.33, "Vzz_axis": "at 27° to its shortest bond (to O)", "isotope": "209Bi", "quadrupole_coupling_size_MHz": 359, "highest_NQR_line_MHz": 59.3}, "Mn": {"Vzz_1e21_V_per_m2": -3.17, "asymmetry": 0.79, "isotope": "55Mn", "quadrupole_coupling_size_MHz": 25.3, "highest_NQR_line_MHz": 6.93}, "Fe": {"Vzz_1e21_V_per_m2": -3.13, "asymmetry": 0.72}, "O1": {"Vzz_1e21_V_per_m2": -6.04, "asymmetry": 0.46, "isotope": "17O", "quadrupole_coupling_size_MHz": 3.74, "highest_NQR_line_MHz": 1.08}, "O2": {"Vzz_1e21_V_per_m2": -2.99, "asymmetry": 0.88, "isotope": "17O", "quadrupole_coupling_size_MHz": 1.85, "highest_NQR_line_MHz": 0.499}, "O3": {"Vzz_1e21_V_per_m2": 2.17, "asymmetry": 0.7, "isotope": "17O", "quadrupole_coupling_size_MHz": 1.34, "highest_NQR_line_MHz": 0.374}, "O4": {"Vzz_1e21_V_per_m2": 4.15, "asymmetry": 0.12, "isotope": "17O", "quadrupole_coupling_size_MHz": 2.57, "highest_NQR_line_MHz": 0.769}, "O5": {"Vzz_1e21_V_per_m2": -3.43, "asymmetry": 0.87, "isotope": "17O", "quadrupole_coupling_size_MHz": 2.13, "highest_NQR_line_MHz": 0.574}, "O6": {"Vzz_1e21_V_per_m2": -5.42, "asymmetry": 0.08, "isotope": "17O", "quadrupole_coupling_size_MHz": 3.35, "highest_NQR_line_MHz": 1.0}}}, "structure": {"cell": {"a": 5.423, "b": 5.52, "c": 5.657, "alpha": 118.34, "beta": 117.73, "gamma": 90.63}, "sites": [["Bi", "1a", 0, 0, 0], ["Bi", "1a", 0.4735, 0.4887, 0.9839], ["Mn", "1a", 0.7601, 0.3389, 0.5587], ["Fe", "1a", 0.266, 0.8263, 0.5532], ["O", "1a", 0.0568, 0.1544, 0.561], ["O", "1a", 0.0979, 0.6517, 0.1023], ["O", "1a", 0.4394, 0.1134, 0.0545], ["O", "1a", 0.5261, 0.5977, 0.6461], ["O", "1a", 0.6001, 0.1294, 0.6733], ["O", "1a", 0.9528, 0.641, 0.557]], "relaxed_in": "r²SCAN+U (U = 1.7 eV on Mn and 2.5 eV on Fe)", "starting_structure": "a calculated one from the Alexandria database"}, "ground_state": {"method": "r²SCAN+U", "program": "dft", "energy_above_hull_meV_per_atom": 29, "magnetic_order": "antiferromagnetic", "kind_of_order_is_decided_in_this_method": false}, "notes_on_the_results": {"notes": ["By Löwdin's projections, Bi1's p orbital along the axis of Vzz holds 0.61 electrons, and the two across it 0.53 each on average; Bi2's p orbital along the axis of Vzz holds 0.62 electrons, and the two across it 0.53 each on average. These counts move charge from anions to cations, so they compare only between sites with like neighbours, and to about 0.03 electron. In our tests an imbalance of under 0.2 electron followed the gradient poorly.", "Where the asymmetry is near 1, Vzz's sign and axis say little.", "The remaining notes are on the crystal's structure and ground state.", "The crystal's relaxation began in space group R3 with 10 atoms in the primitive cell, and didn't keep that symmetry.", "The magnetic order is in doubt, since the runs that ranked the orders may have filled the orbitals differently.", "The electrons with a U may settle in several states, and this is the lowest that a search found in this cell."]}, "run_times": {"this_property": ["r²SCAN+U single point with electric field gradients (20 atoms, 150 k-points, spin-polarised, 800 eV cutoff): 2.3 min on 16 vCPUs (AMD EPYC).", "r²SCAN+U single point (20 atoms, 150 k-points, spin-polarised): 92 s on 16 vCPUs (AMD EPYC).", "Together these used 61 vCPU-minutes."]}}